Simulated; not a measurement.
{"formula": "FeCuGe4", "space_group": "I4/mcm", "property": "magnetocrystalline anisotropy and orbital moments", "method": {"name": "r²SCAN with spin–orbit coupling, in the projected form, by second variation, summed by tetrahedra", "program": "dft", "known_error": "On 20 ferromagnetic metals in our tests, given their measured structures and orders, it had the measured easy direction for 16 and the anisotropy constant within a factor of two for 10, but another order can reverse its sign. r²SCAN has no unique form for spins that can tilt. On 60 random magnets with small cells, in the DFT code but with smearing, older PAW data and coarser k-meshes, the spin–orbit part in its multicollinear form, which we trust less, differed from the projected form's by a median of 21%, and had the other sign for 6. In the projected form, second variation came within 10% of self-consistent runs for 56 of the 58 of those that had both."}, "notes": ["In the calculated order, spins are opposed in all of the Fe–Fe pairs at 4.19 Å and in none at 5.06 Å. The real crystal's pattern can be another.", "The anisotropy is for 0 K, and includes the dipolar energy. We haven't tested the orbital moments against measurements.", "The remaining notes are on the crystal's structure and ground state.", "r²SCAN puts the magnetic metals Cr, Fe and Co too low in energy beside many of their compounds, so one that has been made can seem unstable, most of all where that element is among its competing phases.", "r²SCAN can give a metal moments that are too large, or that the real one lacks, and can choose the wrong order."], "structure": {"cell": {"a": 5.931, "c": 10.124}, "sites": [["Fe", "4a", 0, 0, 0.25], ["Cu", "4c", 0, 0, 0], ["Ge", "16l", 0.1543, 0.6543, 0.1385]], "relaxed_in": "r²SCAN", "starting_structure": "a calculated one from the Alexandria database"}, "values": {"anisotropy_constant_MJ_per_m3": 0.25, "anisotropy_energy_meV_per_magnetic_atom": 0.14, "easy_axis": "c", "direction_is_clear_of_the_k_point_error": true, "orbital_moments_μB": {"spins along c": {"Fe": 0.032}, "spins along a": {"Fe": 0.042}}}, "ground_state": {"method": "r²SCAN", "program": "dft", "energy_above_hull_meV_per_atom": 195, "magnetic_order": "antiferromagnetic"}, "notes_on_the_results": {"notes": ["Spin–orbit coupling is added to the collinear state by second variation. In r²SCAN the spin moments within atomic spheres are Fe ±1.37 μB.", "The easy axis is c. Spins at right angles to it, along a, cost 0.140 meV per magnetic atom more, so K = 0.251 MJ/m³, to within about 0.012 from the k-points and how they are summed.", "In meV per magnetic atom, the energy along a less that along c is made of +0.133 from spin–orbit coupling in second variation with smearing, +0.003 from removing the smearing and +0.004 from the dipolar fields between the atoms (without a sample's shape). Half the change in each element's spin–orbit energy is Fe +0.074, Cu +0.040, Ge +0.013. That splits what two elements cause together equally between them, and would add up to the first part if second order were exact.", "Orbital moments are means over a site's atoms, projected on orthogonalised (Löwdin) atomic orbitals, in second variation, and positive where parallel to the atom's spin.", "The dipolar part is summed over the spin density of the run without spin–orbit coupling. It leaves out each atom's field on itself, taking an atom to be all the points that lie nearest to it.", "In its projected form, r²SCAN sees the spin density only along the direction that is being tested, so a tilt of the spins away from that direction has no exchange field.", "The finest k-mesh has 1,024 points. The directions' energies are summed on it by tetrahedra, which have no smearing but converge more slowly with the k-mesh. The density, the spin and orbital moments and the elements' shares have a Gaussian smearing of 0.1 eV. The PAW data and the cutoff, of 561 eV, are the defaults of the DFT code."]}, "run_times": {"this_property": ["r²SCAN single point (24 atoms, 128 k-points, spin-polarised): 34 s on 8 vCPUs (Intel Xeon).", "NumPy and SciPy, dipolar sum over the spin density: 9 s on 8 vCPUs (Intel Xeon).", "r²SCAN single point with force-theorem magnetic anisotropy, continued from the converged state, 2 runs (24 atoms, 128 k-points, spin-polarised): 3.0 min and 6.9 min (1,024-point k-mesh for the non-self-consistent bands) on 8 vCPUs (Intel Xeon).", "Together these used 85 vCPU-minutes."]}}